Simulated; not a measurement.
{"formula": "K2TbNpO6", "space_group": "Fm-3m", "property": "effective masses", "method": {"name": "r²SCAN without spin–orbit coupling or phonons, as the bare bands' conductivity masses, averaged over each edge's carriers at 300 K", "program": "Our DFT code and BoltzTraP2 26.3.1"}, "notes": ["The distance to the next band is the least at one k-point, among the states within 0.1 eV of the edge.", "Real 4f levels, which are left out, can lie within the gap, and then take the place of a band edge.", "Values are capped at 50 mₑ. A heavier mass is only rough, and the interpolation's noise can make it far too light.", "In reality an actinide's 5f bands are much changed by spin–orbit coupling and by correlation, which are left out, so the figures for any edge that is made of them are only a rough guide.", "Coordinates of k are in the reciprocal axes of the conventional cell.", "The remaining notes are on the crystal's structure and ground state.", "Tb is calculated as trivalent, with its 4f electrons held in the core, so their moment and levels are left out. Its PAW file is pslibrary's, regenerated with an added f projector that was set by agreement with VASP.", "With spin–orbit coupling a gap in r²SCAN is usually too narrow, so it needn't be nearer the real one than the gap without.", "The ground state's values with spin–orbit coupling are our DFT code's without it, plus the changes that VASP finds in r²SCAN, since our DFT code can't add it with our PAW files that hold 4f electrons in the core."], "caution": "Some of these results are doubtful; see the notes after them.", "values": {"electron_mass_mₑ": "over 50", "electron_density_of_states_mass_mₑ": "over 50", "conduction_bottom_at": "Γ", "distance_to_the_next_conduction_band_eV": 0.8, "hole_mass_mₑ": 2.3, "hole_density_of_states_mass_mₑ": 23, "effective_density_of_valence_states_at_300_K_per_cm3": 2.8e+21, "valence_top_at": "near k = (0.51, 0.51, 0)", "distance_to_the_next_valence_band_eV": 0.0}, "structure": {"cell": {"a": 8.546}, "sites": [["K", "8c", 0.25, 0.25, 0.25], ["Tb", "4a", 0, 0, 0], ["Np", "4b", 0.5, 0.5, 0.5], ["O", "24e", 0.2643, 0, 0]], "relaxed_in": "r²SCAN", "starting_structure": "a calculated one from the Alexandria database"}, "ground_state": {"method": "r²SCAN", "program": "our DFT code", "energy_above_hull_meV_per_atom": 14, "magnetic_order_without_4f_moments": "none"}, "notes_on_the_results": {"notes": ["The conduction band comes within 0.02 eV of its bottom at a point near k = (0.51, 0.51, 0) too.", "Electrons, whose edge lies at Γ: 2400 mₑ in all directions. Their band comes within 0.02 eV of that edge at a point near k = (0.51, 0.51, 0), where the gap counts as direct. Their density-of-states mass, with all bands and valleys, is 51 mₑ. At the edge's own wavevector, the next band lies 1.08 eV higher. Among the states within 0.1 eV of the edge, that vertical distance falls to about 0.80 eV.", "HSE06 puts the conduction bottom near k = (0.4, 0.4, 0), so the electrons' masses may differ from these.", "HSE06 puts the valence top near k = (0.4, 0.4, 0), so the holes' masses may differ from these.", "The gap of these bands, 1.42 eV, is well under HSE06's with spin–orbit coupling, 2.75, so their edges may be other states than the real ones, or have other shapes.", "The remaining notes are on the crystal's structure and ground state.", "Tb's filled 4f level can really lie above the anions' bands, and narrow the gap greatly. Tb is really tetravalent in oxides such as Na₂TbO₃, but is held trivalent here. By this crystal's formula, its anions need more than three electrons from each Tb, so it may really hold Tb⁴⁺, with another gap, a smaller volume and a lower energy.", "The ground state's band edges weren't searched for again with spin–orbit coupling, so its gap with that may be too wide."], "on_the_method": {"known_error": "We have no test on bands as narrow as its electrons', whose masses depend strongly on the functional, and whose real carriers often hop as small polarons."}}, "run_times": {"this_property": ["Our DFT code, r²SCAN single point with band energies, 4 runs (10 atoms, 4×4×4 k-mesh): from 6 s (bands at 1 k-point) to 15 s (bands at 66 k-points) on 4 vCPUs (Intel Xeon), summing to 42 s.", "Our DFT code, r²SCAN single point with band energies, 3 runs (10 atoms, 4×4×4 k-mesh): from 7 s to 10 s (both of those: bands at 320 k-points) on 16 vCPUs (Intel Xeon), summing to 25 s.", "BoltzTraP2, band interpolation and Boltzmann transport (10 atoms, 7 bands, 418 irreducible k-points): 21 s on 4 vCPUs (AMD EPYC).", "Together these used 11 vCPU-minutes."]}}